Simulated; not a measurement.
{"formula": "USnTe4", "space_group": "Cmc2_1", "property": "band gap", "method": {"name": "HSE06, without phonons or spin–orbit coupling", "program": "dft", "known_error": "We have no test on such magnets, and in our tests on four magnetic dioxides of actinides HSE06 missed the measured gap by 0.3 eV on average."}, "notes": ["The least direct gap is taken within one spin.", "HSE06's band edges were sought on its k-mesh, at points where the ground state's bands lie at or near their edges, and where its own levels pointed to a narrower gap. So a place that symmetry doesn't fix is usually taken from those bands, and is only rough.", "Spin–orbit coupling, which is left out, splits a partly filled f shell, and may change this gap markedly.", "Coordinates of k are in the reciprocal axes of the conventional cell.", "The remaining notes are on the crystal's structure and ground state.", "A partly filled 5f shell has several states in r²SCAN, and a calculation can end in one that is up to 0.1 eV per atom above the lowest, with another gap and another ranking of the magnetic orders.", "The ground state's moments on uranium are the spins alone, without the orbital moments that spin–orbit coupling brings. The real moments on uranium, and their order, may be quite different, or they may vanish.", "r²SCAN+rVV10 can choose the wrong magnetic order, or give one to a crystal that really has none."], "caution": "The crystal's structure or ground state is in some doubt; see the notes after the results.", "values": {"band_gap_eV": 0.91, "gap_type": "between opposite spins", "valence_top_at": "near k = (0, 1, 0.42)", "conduction_bottom_at": "near k = (0.45, 0.92, 0.12)", "least_direct_gap_eV": 1.21, "least_direct_gap_at": "near k = (0, 1, 0.42)", "band_gap_with_spin_orbit_eV": null}, "structure": {"cell": {"a": 4.325, "b": 16.161, "c": 11.217}, "sites": [["U", "4a", 0, 0.0706, 0], ["Sn", "4a", 0, 0.3299, 0.1385], ["Te", "4a", 0, 0.0582, 0.7153], ["Te", "4a", 0, 0.2938, 0.4338], ["Te", "4a", 0, 0.359, 0.6793], ["Te", "4a", 0, 0.4409, 0.9248]], "relaxed_in": "r²SCAN+rVV10", "starting_structure": "a calculated one from the Alexandria database"}, "ground_state": {"method": "r²SCAN+rVV10", "program": "dft", "energy_above_hull_meV_per_atom": 25, "band_gap_eV": 0.24, "band_gap_with_spin_orbit_eV": 0.23, "magnetic_order": "ferromagnetic", "kind_of_order_is_decided_in_this_method": false}, "notes_on_the_results": {"notes": ["The valence top is in the minority spin, and the conduction bottom in the other.", "HSE06 with spin–orbit coupling isn't set up here for magnets. The change that the coupling makes in r²SCAN+rVV10 would leave a gap of 0.90 eV, but what it does to this partly filled shell there needn't hold in HSE06.", "The remaining notes are on the crystal's structure and ground state.", "The magnetic order is undecided, since the lowest states are too close to rank with confidence."]}, "run_times": {"this_property": ["HSE06 single point with band energies, 2 runs (12 atoms, 24 k-points, bands at 6 k-points, spin-polarised): 7.7 to 17 min each on 16 vCPUs.", "PBEsol+U single point, 2 runs (12 atoms, 10 k-points, spin-polarised): 34 s to 3.1 min each on 4 vCPUs (Intel Xeon).", "PBEsol+U search for the lowest filling of the orbitals (12 atoms, 10 k-points, spin-polarised, light settings): 6.9 min on 4 vCPUs (Intel Xeon).", "Together these used 7.4 vCPU-hours."]}}